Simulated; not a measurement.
{"formula": "Al0.625Mo0.375N", "space_group": "P6_3mc", "property": "random alloy", "of": {"alloy": "Al1-xMoxN", "x": 0.375}, "method": {"name": "r²SCAN on a special quasirandom cell of 64 atoms, at 0 K and without the entropy of mixing; the gap is HSE06's without spin–orbit coupling, from that cell's highest filled level to its lowest empty one", "program": "The DFT code, and icet 4.0 for the arrangement", "known_error": "We have no test on such magnets, and in our tests on 44 magnetic insulators of 3d metals HSE06 missed the measured gap by 0.7 eV on average."}, "notes": ["The gap is that of one small arrangement, whose outermost levels may lie on a few atoms, so it can differ in a larger cell.", "Without a U, r²SCAN's gap in a compound with moments on an open d shell can be several times too narrow, or missing.", "HSE06 can hold up the moments of an open d shell, and open a false gap in a compound that is really a metal, or make a real gap far too wide.", "The distances are means over each shared site's 4 nearest atoms.", "The formation energy is relative to fcc Al, bcc Mo and N₂ molecules."], "caution": "Some of these results are doubtful; see the notes after them.", "values": {"band_gap_eV": 0.65, "mixing_energy_meV_per_atom": 189.0, "interaction_parameter_eV_per_shared_site": 1.612, "formation_energy_eV_per_atom": -0.912, "net_spin_moment_μB_per_atom": 0.06, "mean_sizes_of_spin_moments_in_atomic_spheres_μB": {"Mo": 0.22}, "density_g_per_cm3": 4.97, "volume_Å3_per_atom": 11.17, "volume_above_vegards_law_percent": 2.0, "mean_nearest_neighbour_distances_Å": {"Al–N": 1.9, "Mo–N": 2.08}}, "structure": {"cell": {"a": 3.188, "c": 5.08}, "sites": [[{"Al": 0.625, "Mo": 0.375}, "2b", "1/3", "2/3", 0], ["N", "2b", "1/3", "2/3", 0.3864]], "relaxed_in": "r²SCAN", "starting_structure": "one between the relaxed AlN and MoN, both begun in the structure of AlN, which is a measured one from the Crystallography Open Database"}, "ground_state": {"method": "r²SCAN", "program": "dft", "energy_above_hull_meV_per_atom": 311}, "notes_on_the_results": {"notes": ["MoN keeps this space group, but differs much from AlN in its atoms' places or its cell's shape, and the mixing energy and Vegard's law are taken from that form.", "Among measured and predicted phases the hull is of AlN (P6_3mc), Mo5N6 (P6_3/mcm) and Mo, and lies 122 meV per atom below those end members.", "Neither end member was found to have moments, and the cell was started with parallel spins on Mo. Another cell, which was started without spin, gave a mixing energy of 191.9 meV per atom, at x = 0.375. No other start was tried, so a lower state may exist.", "The structure is the supercell's average, in AlN's symmetry, and the atoms lie up to 0.64 Å from its sites. A learned potential took the relaxation's first steps, and DFT finished it."]}, "run_times": {"this_property": ["r²SCAN single point, 2 runs (4 atoms): 4 s (320 k-points, spin-polarised) and 5 s (1,152 k-points) on 4 vCPUs (Intel Xeon).", "r²SCAN relaxation (4 atoms, 320 k-points, 5 steps): 5 s on 4 vCPUs (Intel Xeon).", "r²SCAN single point with band energies, 2 runs (4 atoms, 320 k-points): 6 s (bands at 129 k-points) and 6 s (bands at 3 k-points) on 4 vCPUs (Intel Xeon).", "The learned potential PET-MAD, first guess at the structure, which DFT may not use (4 atoms): 18 s on 4 vCPUs (AMD EPYC).", "r²SCAN single point, 12 runs: from 4 s (4 atoms, 864 k-points, light settings) to 30 s (4 atoms, 2,000 k-points) on 4 vCPUs (Intel Xeon), summing to 2.8 min.", "r²SCAN single point, 2 runs (64 atoms, 5×5×5 k-mesh): 2.5 min and 6.7 min (spin-polarised) on 16 vCPUs (Intel Xeon).", "r²SCAN relaxation, 5 runs (4 atoms, spin-polarised): from 17 s (405 k-points, 4 steps) to 35 s (864 k-points, 10 steps) on 4 vCPUs (Intel Xeon), summing to 2.3 min.", "r²SCAN relaxation, 3 runs: from 16 s (4 atoms, 5,324 k-points, 6 steps) to 9.2 min (64 atoms, 4×4×4 k-mesh, spin-polarised, 8 steps) on 16 vCPUs, summing to 11 min.", "r²SCAN single point with band energies (4 atoms, 1,183 k-points, bands at 330 k-points): 9 s on 4 vCPUs (Intel Xeon).", "r²SCAN single point with band energies, 2 runs (64 atoms, 5×5×5 k-mesh, spin-polarised): 3.2 min (bands at 60 k-points) and 11 min (bands at 131 k-points) on 16 vCPUs.", "The learned potential PET-OMat, relaxations of the shaken end members, with the choice of their supercell (64 atoms): 38 s on 4 vCPUs (AMD EPYC).", "icet and the learned potential PET-OMat, search for a special quasirandom structure, and its relaxation to start DFT from (64 atoms): 87 s on 4 vCPUs (AMD EPYC).", "r²SCAN relaxation, unconverged, 4 runs (64 atoms, 4×4×4 k-mesh): from 92 s (6 steps) to 8.1 min (spin-polarised, 7 steps) on 16 vCPUs, summing to 17 min.", "HSE06 single point with band energies, 4 runs (64 atoms, 12 k-points, spin-polarised): from 6.6 min (bands at 4 k-points) to 12 min (bands at 14 k-points) on 32 vCPUs (Intel Xeon), summing to 35 min.", "PBEsol+U single point, 8 runs (64 atoms, 8 k-points, spin-polarised): 12 to 45 s each on 16 vCPUs, summing to 3.5 min.", "PBEsol+U search for the lowest filling of the orbitals (64 atoms, 8 k-points, spin-polarised, light settings): 3.7 min on 16 vCPUs (AMD EPYC).", "Together these used 35 vCPU-hours.", "Its runs, timed or not, include those on its pure end members."]}}